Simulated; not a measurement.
{"formula": "CaIrGa", "space_group": "Pnma", "property": "electric field gradients and quadrupole couplings", "method": {"name": "r²SCAN", "program": "dft", "known_error": "These runs use's own PAW data, which differ from the ground state's."}, "notes": ["The gradients are for atoms at rest. Vzz is the tensor's principal value of largest size. A coupling is the size of eQVzz/h, for the isotope's tabulated quadrupole moment Q (Stone, IAEA, INDC(NDS)-0833, 2021).", "Spin–orbit coupling is left out, which can move the gradients at and beside Ir. In our tests it moved some heavy elements' by next to nothing, and Bi's in Bi₂Se₃ by over half."], "caution": "Some of these results are doubtful; see the notes after them.", "structure": {"cell": {"a": 7.233, "b": 4.4, "c": 7.231}, "sites": [["Ca", "4c", 0.0082, 0.25, 0.1865], ["Ir", "4c", 0.3234, 0.25, 0.9171], ["Ga", "4c", 0.1786, 0.25, 0.5968]], "relaxed_in": "r²SCAN", "starting_structure": "a calculated one from the Open Quantum Materials Database"}, "values": {"sites": {"Ca": {"Vzz_1e21_V_per_m2": -1.38, "asymmetry": 0.7, "isotope": "43Ca", "quadrupole_coupling_size_MHz": 1.36, "highest_NQR_line_MHz": 0.276}, "Ir": {"Vzz_1e21_V_per_m2": 11.4, "asymmetry": 0.62, "Vzz_axis": "at 77° to its shortest bond (to Ga)", "isotope": "191Ir", "quadrupole_coupling_size_MHz": 225, "highest_NQR_line_MHz": 119}, "Ga": {"Vzz_1e21_V_per_m2": 4.93, "asymmetry": 0.47, "isotope": "69Ga", "quadrupole_coupling_size_MHz": 20.4, "highest_NQR_line_MHz": 10.6}}}, "ground_state": {"method": "r²SCAN", "program": "dft", "energy_above_hull_meV_per_atom": 0, "magnetic_order": "none"}, "notes_on_the_results": {"notes": ["By Löwdin's projections in the DFT code, Ir's d orbitals hold 8.24 electrons, and dxy + dx²−y² − (dxz + dyz)/2 − dz² is −0.05, with z along the axis of Vzz. These counts move charge from anions to cations, so they compare only between sites with like neighbours, and to about 0.03 electron. A positive imbalance makes Vzz more positive, but uneven p orbitals, which aren't counted, often outweigh it.", "The gradient at Ir is less sure than the known error says.", "At Ca and Ga, a coarser mesh of k-points may change the gradient by up to a quarter, or by 0.04 × 10²¹ V/m² where it is small."]}, "run_times": {"this_property": ["r²SCAN single point with electric field gradients (12 atoms, 840 k-points): 68 s on 4 vCPUs (Intel Xeon).", "r²SCAN single point with electric field gradients on a coarser k-mesh as a check (12 atoms, 400 k-points): 30 s on 4 vCPUs (Intel Xeon).", "r²SCAN single point (12 atoms, 400 k-points): 17 s on 16 vCPUs (AMD EPYC).", "Together these used 11 vCPU-minutes."]}}